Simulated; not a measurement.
{"formula": "La2Ir3ZnAl4", "space_group": "P-4m2", "property": "orbital make-up of the electronic states", "method": {"name": "r²SCAN, with Löwdin's projections of the states", "program": "our DFT code", "known_error": "In our tests on 61 crystals, our DFT code and VASP agreed within 0.05 eV on a centre and 1 point on a share nine times in ten, but another choice of orbitals often changes a share by 10 to 60% of itself, and typically moves a centre by 0.1 eV, or by 0.3 for an early metal's d and 0.7 for a metal's p."}, "notes": ["Our DFT code projects the states on free atoms' orbitals, made orthogonal by Löwdin's method, and our own script averages over energy, so counts and shares are approximate.", "A shell's centre is the mean energy of the middle 80% of its filled states, over all its element's atoms, and its marks are the means around their 10% and 90% points. Its count includes its share of the bonds, so a formally empty shell has one too.", "In our tests against measurement (in arXiv:1505.05245 and arXiv:2007.11150), r²SCAN put the d states of Zn and Cd 1.6 to 3.2 eV too high.", "Energies are from the Fermi level, and states are counted down to −12 eV, or −17 for La 5d, Zn 3d and Al 3p. A shell may have gaps between its marks, so its centre is a mean and needn't be a level. Weight in a distant band can pull a mark far out, and the centre too.", "Densities of states are of both spins, and are converged to about 5%, except beside narrow peaks and in dips. Those at the Fermi level are averaged over about 0.1 eV, so beside a steep edge they take in its tail.", "The rest of the states lies in shells that aren't named, such as most elements' outer s, or in no orbital, as between the atoms. Most metals' empty p shells aren't projected on, so their neighbours' counts and shares take in part of that weight.", "The d shell of La is wide enough to take in part of the neighbours' states, so its weight in the filled states and at the Fermi level can be too high.", "The f shell of La is empty in the free atom, so its count is mixed in from other states, and its weight in the filled states and at the Fermi level depends much on the projection.", "These states are calculated without spin–orbit coupling, which would split Ir 5d."], "structure": {"cell": {"a": 4.225, "c": 10.699}, "sites": [["La", "2g", 0, 0.5, 0.252], ["Ir", "1a", 0, 0, 0], ["Ir", "2g", 0, 0.5, 0.6324], ["Zn", "1b", 0.5, 0.5, 0], ["Al", "1c", 0.5, 0.5, 0.5], ["Al", "1d", 0, 0, 0.5], ["Al", "2g", 0, 0.5, 0.8723]], "relaxed_in": "r²SCAN", "starting_structure": "a calculated one from the Alexandria database"}, "values": {"filled_shells": {"La 5d": {"electrons_per_atom": 2.1, "centre_eV": -2.76, "lower_mark_eV": -6.3, "upper_mark_eV": -0.3}, "La 4f": {"electrons_per_atom": 0.2, "centre_eV": -1.94, "lower_mark_eV": -4.3, "upper_mark_eV": -0.2}, "Ir 5d": {"electrons_per_atom": 8.2, "centre_eV": -2.76, "lower_mark_eV": -4.4, "upper_mark_eV": -1.4}, "Zn 3d": {"electrons_per_atom": 9.9, "centre_eV": -7.68, "lower_mark_eV": -7.9, "upper_mark_eV": -7.4}, "Al 3p": {"electrons_per_atom": 2.2, "centre_eV": -3.34, "lower_mark_eV": -7.1, "upper_mark_eV": -0.5}}, "states_at_the_fermi_level_per_eV_per_atom": 0.71, "mean_states_per_eV_per_atom_in_ranges_from_the_fermi_level": {"−1.5 to 0 eV": 0.48, "−0.3 to 0 eV": 0.59, "0 to 0.3 eV": 0.77, "0 to 1.5 eV": 0.55}, "shares_at_the_fermi_level_percent": {"Al 3p": 33, "La 5d": 26, "Ir 5d": 24, "La 4f": 3, "the rest": 13}, "states_at_the_fermi_level_per_eV_per_atom_of_its_element": {"La 5d": 0.93, "La 4f": 0.11, "Ir 5d": 0.58, "Zn 3d": 0.02, "Al 3p": 0.59}}, "ground_state": {"method": "r²SCAN", "program": "our DFT code", "energy_above_hull_meV_per_atom": 69, "magnetic_order": "none"}, "notes_on_the_results": {"notes": ["Within 1.5 eV of the Fermi level the density of states, per eV and atom and averaged over about 0.1 eV, is highest (0.78) at +0.10 eV. It stays above half of that from −0.83 to +1.08 eV. Within 1.5 eV of the Fermi level it is lowest (0.31) at the upper end of that range."]}, "run_times": {"this_property": ["Our DFT code, r²SCAN single point with density of states (10 atoms, 324 k-points, 1,536-point k-mesh for the density of states): 35 s on 16 vCPUs (AMD EPYC)."]}}